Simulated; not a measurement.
{"material": "amorphous Hf₈₀Si₂₀ oxynitride with 48% N", "nominal_atomic_percent": {"Hf": 30.62, "N": 29.63, "O": 32.1, "Si": 7.65}, "how_its_cells_were_made": "The learned potential PET-MAD-S 1.6 cooled 6 melts of about 102 atoms (starting temperature 4300 to 4500 K) at 94 to 99 K/ps, with its pressure corrected to DFT's, to 45% of their starting temperature, and then to 300 K in a few ps. VASP, in r²SCAN+rVV10 without spin, then relaxed each glass's atoms and volume at 0 K. Springs kept the hot anions from pairing. So fast a quench leaves more disorder than a real glass has, and the composition may really crystallise or unmix.", "cells": 6, "density": {"method": "The volume that VASP's r²SCAN+rVV10 gave after the learned potential's quench.", "known_error": "It was 4% from the measured density (root mean square) in 45 oxide glasses and dense films.", "g_per_cm3": 8.77}, "thermal_conductivity": {"method": "Calculated by the harmonic theory of Allen and Feldman, in r²SCAN+rVV10 without spin, by our plane-wave PAW DFT code. That relaxed each cell's atoms again at its volume, to 0.003 eV/Å, and found its force constants by perturbation theory, at 500 eV and Γ. They were interpolated to 4×4×4 wavevectors, with the long-ranged forces of the Born charges. A mode's diffusivity sums its couplings to the others by the heat flux, and we gave that sum's delta function a Gaussian's standard deviation of 1.2 to 1.3 meV, which is four spacings of the lower half of the modes. The modes have Bose–Einstein statistics, and the structure is frozen at every temperature. Anharmonicity, the long free paths of sound waves, any electrons' heat and a film's interfaces are left out.", "known_error": "It usually reads low, and it failed its check on films. For about 55 bulk oxide glasses at room temperature, it gave a median 0.8 of the measured value, and 0.65 to 1.1 for eight in ten. About a quarter of those were measured as diffusivities, which we multiplied by our own heat capacities. For 19 oxide and nitride films the median was 0.8 too, but that range was 0.5 to 1.6, and it predicted the changes between one laboratory's films no better than assuming none. In–Zn and In–Ga–Zn oxides read 0.45 to 0.75, and no oxide of Hf or Zr could be checked. Other temperatures are nearly unchecked, and the cold values can be much lower still, as Si₃N₄'s was at 100 K.", "numerical_tests": "In tests on three to fourteen oxide cells each, other k-points, a higher cutoff or HSE06 moved the value at 300 K by under 2%. Twice the atoms moved Al₂O₃'s by 2%, and SiO₂'s by −1 ± 8%. VASP's force constants, with our own sum, agreed within 3% in two cells.", "cautions": ["Some of these results are doubtful; see the notes after them."], "at_300_k_w_per_m_k": 0.739, "its_standard_error_over_the_cells": 0.01, "by_cell_at_300_k_w_per_m_k": {"1": 0.684, "2": 0.752, "3": 0.76, "4": 0.738, "5": 0.754, "6": 0.747}, "thermal_diffusivity_at_300_k_mm2_per_s": 0.311, "by_temperature_w_per_m_k": {"100 K": 0.36, "150 K": 0.492, "200 K": 0.598, "250 K": 0.679, "300 K": 0.739, "400 K": 0.818, "500 K": 0.863, "600 K": 0.891}, "notes_on_the_results": {"cautions": ["In cell 3, some interpolated modes away from Γ are imaginary, and are left out."]}}, "minimum_thermal_conductivity": {"method": "Cahill and Pohl's formula, for comparison, with the speeds of sound from Voigt's averages of VASP's r²SCAN+rVV10 elastic constants. For those a learned potential proposed how the ions follow a strain.", "known_error": "For about 75 oxides and nitrides, the value at 300 K was a median 1.0 times the measured one, and 0.7 to 1.6 for eight in ten. Such cells' Young's moduli average about a fifth under the measured ones, so the speeds are probably a tenth low.", "longitudinal_and_transverse_speeds_km_per_s": [4.96, 2.59], "at_300_k_w_per_m_k": 0.94, "at_high_temperature_w_per_m_k": 1.0}, "thermodynamics": {"method": "Our harmonic sums over the same r²SCAN+rVV10 modes of our DFT code, at constant volume.", "known_error": "They weren't checked against measurements. They leave out anharmonicity, expansion, the glass transition and the configurational entropy.", "heat_capacity_j_per_g_k": {"100 K": 0.114, "150 K": 0.167, "200 K": 0.21, "250 K": 0.245, "300 K": 0.271, "400 K": 0.307, "500 K": 0.328, "600 K": 0.341}, "vibrational_entropy_at_300_k_j_per_k_and_mole_of_atoms": 19.2, "zero_point_energy_mev_per_atom": 75.6}, "vibrations": {"method": "Our sums over the same harmonic r²SCAN+rVV10 modes and Allen–Feldman diffusivities of our DFT code, with the cells pooled. A participation ratio is 1 where all atoms share a mode's energy equally.", "known_error": "They weren't checked against measurements. In four cells of various glasses, VASP's wavenumbers agreed within about 5 cm⁻¹ (root mean square). So small a cell describes the lowest band poorly, and overstates a localised mode's participation ratio.", "columns": ["per cent of the modes", "their mean diffusivity in mm²/s", "per cent of the conductivity at 300 K", "their mean participation ratio at Γ", "per cent of the infrared intensity at Γ, by the Born charges of every cell"], "by_wavenumber_per_cm": {"0 to 100": [10.1, 0.49, 22.0, 0.21, 0.9], "100 to 200": [18.5, 0.329, 26.2, 0.26, 3.4], "200 to 300": [12.6, 0.224, 11.2, 0.31, 11.4], "300 to 400": [11.4, 0.274, 11.1, 0.3, 19.4], "400 to 500": [12.5, 0.311, 12.0, 0.3, 20.0], "500 to 600": [11.7, 0.289, 8.8, 0.28, 15.1], "600 to 700": [7.6, 0.307, 5.0, 0.26, 7.9], "700 to 800": [6.2, 0.211, 2.3, 0.17, 6.9], "800 to 900": [4.7, 0.158, 1.0, 0.11, 6.4], "900 to 1000": [3.0, 0.1, 0.3, 0.06, 5.0], "1000 to 1100": [1.4, 0.078, 0.1, 0.05, 3.1], "1100 to 1200": [0.2, 0.082, 0.0, 0.02, 0.6]}}, "dielectric_response": {"method": "Perturbation theory in r²SCAN+rVV10 by our DFT code, on a shifted 2×2×2 mesh, with the ions' part from the harmonic modes at Γ. One soft mode can dominate that part in a cell, so these are medians over every cell.", "known_error": "These weren't themselves checked against measurements. In 356 oxide cells both constants were a median 2% above those of a method in VASP, whose static constant erred by about 25% against measured oxides. That one was 1.6 to 1.8 times too high for five of nine films with much La or Zr, and only 0.4 to 0.6 of the four highest measured constants, those of Nb₂O₅, SrTa₂O₆, LaLuO₃ and a bismuth borate.", "electronic_dielectric_constant": 5.45, "static_dielectric_constant": 22.2, "mean_born_charges_e": {"Hf": 4.86, "N": -3.07, "O": -2.59, "Si": 3.49}}, "run_times": ["r²SCAN+rVV10 relaxation, perturbation theory with a field and Allen–Feldman sums in our DFT code, 6 runs (99 to 102 atoms): 685 to 1,022 s each on 16 vCPUs (AMD EPYC)."]}